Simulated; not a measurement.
{"formula": "Li2Pt(IO3)6", "space_group": "P3", "property": "point defect", "of": {"defect": "S on O's site", "site": ["O", "3d", 0.5294, 0.3875, 0.3231]}, "method": {"name": "r²SCAN supercell at one k-point, searched from several starting structures in PBEsol, corrected for its size, and set against HSE06's band edges", "program": "VASP 6.6.1, with our DFT code for the band edges and the permittivity, and pydefect 0.10.1 for the correction"}, "notes": ["An electron that might trap itself beside it wasn't sought. Only the nearest neighbours are listed, so longer bonds may be left out. In such a compound of Pt, HSE06's gap may be too wide as well as too narrow, and the levels' depths err with it. The edges' error also passes into the formation energies of charged states, and of those with a shallow or localised carrier.", "The remaining notes are on the crystal's structure and ground state.", "In our tests on compounds of Rh, Ir, Pd, Pt or Au with oxygen or a halogen, the gap in r²SCAN was typically 30 to 50% narrower than HSE06's, which may itself be too wide."], "caution": "Some of these results are doubtful; see the notes after them.", "values": {"host_band_gap_eV": 3.54, "stable_charges": [2, 0], "further_charges_may_be_stable": true, "transition_levels": [{"charges": "+2/0", "above_valence_band_eV": 1.66, "below_conduction_band_eV": 1.88}], "formation_energy_with_fermi_level_at_valence_band_top_eV": {"+2": 4.72, "+1": 6.41, "0": 8.04}, "formation_energy_with_fermi_level_in_mid_gap_eV": 8.04, "growth_for_these_energies": {"chemical_potentials_from_elements_at_0_K_eV": {"S": -5.99, "O": 0.0}, "in_equilibrium_with": ["solid PtO₂ from the Materials Project", "solid LiIO₃ from the Materials Project", "solid Li₂SO₄ from the Materials Project"]}}, "structure": {"cell": {"a": 9.285, "c": 5.289}, "sites": [["Li", "1a", 0, 0, 0], ["Li", "1b", "1/3", "2/3", 0.4549], ["Pt", "1c", "2/3", "1/3", 0.553], ["I", "3d", 0.0072, 0.3612, 0.9132], ["I", "3d", 0.3048, 0.3024, 0.4236], ["O", "3d", 0.057, 0.2149, 0.7768], ["O", "3d", 0.1135, 0.5337, 0.6994], ["O", "3d", 0.1717, 0.7229, 0.2343], ["O", "3d", 0.2189, 0.1233, 0.2195], ["O", "3d", 0.463, 0.2088, 0.7655], ["O", "3d", 0.5294, 0.3875, 0.3231]], "relaxed_in": "r²SCAN", "starting_structure": "a guess, made by putting other elements into another crystal's structure, and relaxing or resizing it with learned potentials"}, "ground_state": {"method": "r²SCAN", "program": "our DFT code", "energy_above_hull_meV_per_atom": 0, "magnetic_order": "none"}, "notes_on_the_results": {"notes": ["Charges from +2 to −2 were calculated, in a supercell of 81 atoms whose images lie 10.7 Å apart. There, at one mean-value k-point, away from Γ, VASP relaxed 21 defect structures with PBEsol, and then, with r²SCAN, the best at each charge that the defect held. A relaxation stops, often at its first step in the second functional, once it is predicted to gain under 4 meV more in the first or 8 meV in the second, and that gain is counted. One that runs out of steps may have up to 50 meV left. The size correction (after Kumagai and Oba) uses a static permittivity of 7.0 to 9.1 by axis. Of three sites it is on the one that is lowest at a charge of 0, by 0.06 and 0.43 eV in PBEsol. Its other charges were started only there, and on another site its levels may differ. Of the six sites that O has, only three were calculated.", "Aligned by the mean electrostatic potential, HSE06's valence-band top lies 0.78 eV below r²SCAN's, and its conduction-band bottom 0.40 eV above r²SCAN's, whose gap is 2.35 eV with the supercell's settings. These values leave out spin–orbit coupling, which narrows the ground state's gap by 0.04 eV. Unless it is said below, a deep level stays put while those edges move, so its depth changes by that edge's shift.", "The level (+2/0) takes more than one electron at once, but there the charge +1 lies 0.03 eV higher, so near that a negative U isn't shown.", "At a charge of 0, it has 1 Pt at 2.25 Å and 1 I at 2.38 Å, where O had 1 I at 1.90 Å and 1 Pt at 2.00 Å, and lies 0.4 Å off the site. At a charge of −1, with one unpaired electron and 64% of the atoms' spin on one Pt, it has 1 Pt at 2.23 Å and 1 I at 2.37 Å, where O had 1 I at 1.90 Å and 1 Pt at 2.00 Å, and lies 0.5 Å off the site. At a charge of +2, it has 1 O at 1.53 Å, where O had 1 I at 1.90 Å and 1 Pt at 2.00 Å (of which 1 Pt is now 2.23 Å away and 1 I is now 2.60 Å away), and lies 0.8 Å off the site, and one I atom has moved 0.9 Å away from the defect's site. At a charge of −2, it has 1 Pt at 2.21 Å, 1 I at 2.38 Å and 1 O at 2.70 Å, where O had 1 I at 1.90 Å, 1 Pt at 2.00 Å and 1 O at 2.75 Å, and lies 0.5 Å off the site, and one O atom has moved 1.4 Å off its site.", "By these energies the crystal can't form from I₂ and O₂ at 1000 K and 1 bar (−1.06 eV for I and −1.10 eV for O), so the growth that needs the least of those gases is taken, whether or not it is the best.", "At a charge of +2 the defect can capture an electron from the conduction-band bottom, which frees 1.85 eV. Its luminescence isn't settled, since with the atoms held the charge of +1 didn't stay on the defect, so these numbers are only for information. The atoms then move, by 12.5 amu^½ Å in mass-weighted distance, and give 0.96 eV to phonons, so the emission peaks at 0.89 eV. Of that relaxation, 0.07 eV is the correction for the cell's size, mostly for the ions' polarisation beyond it. The motion and its forces are only those within the cell. By the forces that set off that motion, the phonons' mean energy is 21 meV, and so the Huang–Rhys factor is 46. That makes the band 0.33 eV wide at half its height in the cold, and 0.54 eV at 300 K. The two states' parabolas cross 0.21 eV up, which is the classical barrier to capture without light. Any error in HSE06's gap passes into these energies. This capture is at the level (+2/+1), 1.69 eV above the valence-band top and 1.85 eV below the conduction-band bottom. That isn't among the levels above, since the state at a charge of +1 misses being stable by 0.03 eV where it comes nearest. In that state, with one unpaired electron and 68% of the atoms' spin on one S and one O, it has 1 O at 1.52 Å, where O had 1 I at 1.90 Å and 1 Pt at 2.00 Å (of which 1 Pt is now 2.24 Å away and 1 I is now 2.93 Å away), and lies 0.6 Å off the site, and one I atom has moved 1.3 Å away from the defect's site.", "At a charge of −1, but for the move of the conduction-band bottom to HSE06's, electrons are bound hardly more deeply than in the perfect crystal, if at all, and may lie on the host. So that charge isn't counted. Whether a charge more negative than 0 is stable isn't known, since that turns on an energy that this method can't give.", "These numbers aren't settled, and are only for information. With the Fermi level at the valence-band top, the formation energy came out at 10.90 eV at a charge of −1 and 13.81 eV at −2. Counted from the valence-band top, the runs put the level (0/−1) at 2.87 eV and the level (−1/−2) at 2.91 eV."], "on_the_method": {"known_error": "This sort of defect wasn't checked systematically, but donors' levels deeper than 0.1 eV were 0.4 eV from measured ones on average, and anion vacancies' 0.6 eV; formation energies were 0.5 eV off for Schottky and Frenkel pairs, nearly all in halides, and a like calculation of neutral oxygen vacancies was 0.8 eV off."}}, "run_times": {"this_property": ["Our DFT code, r²SCAN single point (27 atoms, 36 k-points): 47 s on 4 vCPUs (Intel Xeon).", "Our DFT code, HSE06 single point with band energies (27 atoms, 36 k-points, bands at 4 k-points): 3.2 min on 16 vCPUs (AMD EPYC).", "Our DFT code, r²SCAN single point with band energies (27 atoms, 48 k-points, bands at 4 k-points): 47 s on 4 vCPUs (Intel Xeon).", "Our DFT code, r²SCAN DFPT Γ-point phonons, permittivity and Born charges with their ground state (27 atoms, 36 k-points, further k-points of its own for the field's response): 3.4 min on 16 vCPUs (Intel Xeon).", "pydefect, finite-size charge corrections, 24 runs: 2 to 3 s each on 4 vCPUs, summing to 50 s.", "Its runs, timed or not, include those on the perfect crystal, and any on an element, but not those behind its hull of competing phases."]}}